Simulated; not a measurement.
{"formula": "LaAuZn2", "space_group": "Amm2", "property": "orbital make-up of the electronic states", "method": {"name": "r²SCAN, with Löwdin's projections of the states", "program": "our DFT code", "known_error": "In our tests on 61 crystals, our DFT code and VASP agreed within 0.05 eV on a centre and 1 point on a share nine times in ten, but another choice of orbitals often changes a share by 10 to 60% of itself, and typically moves a centre by 0.1 eV, or by 0.3 for an early metal's d and 0.7 for a metal's p."}, "notes": ["Our DFT code projects the states on free atoms' orbitals, made orthogonal by Löwdin's method, and our own script averages over energy, so counts and shares are approximate.", "A shell's centre is the mean energy of the middle 80% of its filled states, over all its element's atoms, and its marks are the means around their 10% and 90% points. Its count includes its share of the bonds, so a formally empty shell has one too.", "In our tests against measurement (in arXiv:1505.05245 and arXiv:2007.11150), r²SCAN put the d states of Zn and Cd 1.6 to 3.2 eV too high.", "Energies are from the Fermi level, and states are counted down to −12 eV, or −17 for La 5d and Zn 3d. A shell may have gaps between its marks, so its centre is a mean and needn't be a level. Weight in a distant band can pull a mark far out, and the centre too.", "Densities of states are of both spins, and are converged to about 5%, except beside narrow peaks and in dips. Those at the Fermi level are averaged over about 0.1 eV, so beside a steep edge they take in its tail.", "The d shell of La is wide enough to take in part of the neighbours' states, so its weight in the filled states and at the Fermi level can be too high.", "The f shell of La is empty in the free atom, so its count is mixed in from other states, and its weight in the filled states and at the Fermi level depends much on the projection.", "These states are calculated without spin–orbit coupling, which would split Au 5d."], "caution": "Some of these results are doubtful; see the notes after them.", "structure": {"cell": {"a": 6.964, "b": 4.509, "c": 10.47}, "sites": [["La", "2a", 0, 0, 0], ["La", "2b", 0.5, 0, 0.1694], ["Au", "4c", 0.2004, 0, 0.7074], ["Zn", "2a", 0, 0, 0.3005], ["Zn", "2b", 0.5, 0, 0.8784], ["Zn", "4c", 0.3155, 0, 0.4532]], "relaxed_in": "r²SCAN", "starting_structure": "a calculated one from the Alexandria database"}, "values": {"filled_shells": {"La 5d": {"electrons_per_atom": 2.8, "centre_eV": -2.43, "lower_mark_eV": -6.2, "upper_mark_eV": -0.3}, "La 4f": {"electrons_per_atom": 0.2, "centre_eV": -1.72, "lower_mark_eV": -5.5, "upper_mark_eV": -0.2}, "Au 5d": {"electrons_per_atom": 9.6, "centre_eV": -4.87, "lower_mark_eV": -6.1, "upper_mark_eV": -3.8}, "Zn 3d": {"electrons_per_atom": 9.9, "centre_eV": -7.48, "lower_mark_eV": -7.8, "upper_mark_eV": -7.0}}, "states_at_the_fermi_level_per_eV_per_atom": 0.52, "mean_states_per_eV_per_atom_in_ranges_from_the_fermi_level": {"−1.5 to 0 eV": 0.44, "−0.3 to 0 eV": 0.54, "0 to 0.3 eV": 0.6, "0 to 1.5 eV": 0.53}, "shares_at_the_fermi_level_percent": {"La 5d": 50, "La 4f": 6, "Au 5d": 3, "Zn 3d": 1, "the rest": 41}, "states_at_the_fermi_level_per_eV_per_atom_of_its_element": {"La 5d": 1.05, "La 4f": 0.12, "Au 5d": 0.066, "Zn 3d": 0.008}}, "ground_state": {"method": "r²SCAN", "program": "our DFT code", "energy_above_hull_meV_per_atom": 63, "magnetic_order": "none"}, "notes_on_the_results": {"notes": ["Within 1.5 eV of the Fermi level the density of states, per eV and atom and averaged over about 0.1 eV, is highest (0.72) at +1.45 eV. Within 1.5 eV of the Fermi level it is lowest (0.24) at −1.25 eV.", "The rest of the states lies in shells that aren't named, such as most elements' outer s, or in no orbital, as between the atoms. At the Fermi level it is so large that the named shells are a poor description. Most metals' empty p shells aren't projected on, so their neighbours' counts and shares take in part of that weight.", "The remaining notes are on the crystal's structure and ground state.", "Another structure of this formula, one from Alexandria in space group Cmcm, lies 44 meV per atom below the crystal."]}, "run_times": {"this_property": ["Our DFT code, r²SCAN single point with density of states (8 atoms, 405 k-points, 2,560-point k-mesh for the density of states): 65 s on 16 vCPUs (Intel Xeon)."]}}